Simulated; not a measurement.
{"formula": "HfPd14Cu", "space_group": "P4/mmm", "property": "electric field gradients and quadrupole couplings", "method": {"name": "r²SCAN", "program": "our DFT code", "known_error": "In our tests on 74 crystals, 83 quadrupole couplings of various elements lay typically 10% from the measured ones, and within 25% four times in five, though small ones can be far off."}, "notes": ["The gradients are for atoms at rest. Vzz is the tensor's principal value of largest size. A coupling is the size of eQVzz/h, for the isotope's tabulated quadrupole moment Q (Stone, IAEA, INDC(NDS)-0833, 2021). A site's number counts its element's sites in the structure's order.", "Spin–orbit coupling is left out, which can move the gradients at and beside Hf. In our tests it moved some heavy elements' by next to nothing, and Bi's in Bi₂Se₃ by over half."], "caution": "Some of these results are doubtful; see the notes after them.", "structure": {"cell": {"a": 5.545, "c": 7.804}, "sites": [["Hf", "1a", 0, 0, 0], ["Pd", "1b", 0, 0, 0.5], ["Pd", "1d", 0.5, 0.5, 0.5], ["Pd", "2e", 0, 0.5, 0.5], ["Pd", "2f", 0, 0.5, 0], ["Pd", "8r", 0.2509, 0.2509, 0.2458], ["Cu", "1c", 0.5, 0.5, 0]], "relaxed_in": "r²SCAN", "starting_structure": "a calculated one from the Alexandria database"}, "values": {"sites": {"Hf": {"Vzz_1e21_V_per_m2": -3.74, "asymmetry": 0.0, "isotope": "177Hf", "quadrupole_coupling_size_MHz": 305, "highest_NQR_line_MHz": 65.4}, "Pd1": {"Vzz_1e21_V_per_m2": -2.71, "asymmetry": 0.0, "isotope": "105Pd", "quadrupole_coupling_size_MHz": 43.2, "highest_NQR_line_MHz": 13.0}, "Pd2": {"Vzz_1e21_V_per_m2": -3.37, "asymmetry": 0.0, "isotope": "105Pd", "quadrupole_coupling_size_MHz": 53.8, "highest_NQR_line_MHz": 16.1}, "Pd3": {"Vzz_1e21_V_per_m2": 0.66, "asymmetry": 0.9, "isotope": "105Pd", "quadrupole_coupling_size_MHz": 10.6, "highest_NQR_line_MHz": 2.85}, "Pd4": {"Vzz_1e21_V_per_m2": 7.6, "asymmetry": 0.12, "isotope": "105Pd", "quadrupole_coupling_size_MHz": 121, "highest_NQR_line_MHz": 36.3}, "Pd5": {"Vzz_1e21_V_per_m2": 3.21, "asymmetry": 0.05, "isotope": "105Pd", "quadrupole_coupling_size_MHz": 51.2, "highest_NQR_line_MHz": 15.4}, "Cu": {"Vzz_1e21_V_per_m2": 0.83, "asymmetry": 0.0, "Vzz_axis": "along c", "isotope": "63Cu", "quadrupole_coupling_size_MHz": 4.41, "highest_NQR_line_MHz": 2.21}}}, "ground_state": {"method": "r²SCAN", "program": "our DFT code", "energy_above_hull_meV_per_atom": 20, "magnetic_order": "none"}, "notes_on_the_results": {"notes": ["By Löwdin's projections, Cu's d orbitals hold 9.76 electrons, and dxy + dx²−y² − (dxz + dyz)/2 − dz² is +0.02, with z along the axis of Vzz. These counts move charge from anions to cations, so they compare only between sites with like neighbours, and to about 0.03 electron. A positive imbalance makes Vzz more positive, but uneven p orbitals, which aren't counted, often outweigh it.", "The gradient at Pd1, Pd2, Pd3, Pd4 and Pd5 is what is left of large parts that cancel. In our repeats of gradients over 0.3 × 10²¹ V/m² that passed our other checks, our DFT code's and VASP's sizes differed by over a quarter at 3 of 36 sites of Pd and 12 of 55 of Pt.", "At Hf, Pd1, Pd2, Pd3, Pd4 and Pd5, a coarser mesh of k-points may change the gradient by up to a quarter, or by 0.04 × 10²¹ V/m² where it is small.", "Where the asymmetry is near 1, Vzz's sign and axis say little."]}, "run_times": {"this_property": ["Our DFT code, r²SCAN single point with electric field gradients (16 atoms, 768 k-points): 50 s on 16 vCPUs (Intel Xeon).", "Our DFT code, r²SCAN single point with electric field gradients (16 atoms, 392 k-points): 82 s on 4 vCPUs (Intel Xeon).", "Our DFT code, r²SCAN single point (16 atoms, 864 k-points): 96 s on 16 vCPUs (Intel Xeon).", "Together these used 44 vCPU-minutes."]}}